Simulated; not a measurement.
{"material": "AlN with Sc on 41.7% of the cation sites, with the dopants in quasi-random arrangement 4, stress-free", "wanted": "its permittivity, stiffness and piezoelectric constants", "series": ["AlN with 20 Sc on cation sites, in a cell of 48 formula units, stress-free: the dopants' arrangement changes", "AlN with n Sc on cation sites, in a cell of 48 formula units, with the dopants in quasi-random arrangement 4, stress-free: the number n changes"], "method": "Plane-wave PAW DFT in our DFT code, at 0 K, in a neutral periodic cell of 48 formula units, Al28Sc20N48, with a smooth cutoff centred at 570 eV (510 in HSE06). Structures were searched with the learned potential PET-MAD, and relaxed on the forces of r²SCAN+rVV10. The cations are in one fixed quasi-random arrangement. The cell's a and c are relaxed, and it keeps its hexagonal shape. Values in r²SCAN, PBEsol, LDA and HSE06 are each relaxed again in that functional, on its own lattice. Gaps are between the last filled and the first empty level on four k-points that include Γ, after a search for lower electronic states. Optical permittivities and Born charges are by perturbation theory, on k-points that our DFT code refines. The ions' harmonic response, the stiffness and the Berry phases are by finite differences on the k-point (¼, ¼, ¼), and in HSE06 on those four points.", "definitions": "Permittivities are relative and at fixed strain, stiffnesses are at fixed field, and piezoelectric constants are the proper ones. All are those of one domain, with no part from moving walls, hopping defects or a change of phase. Axis 3 is c, from a cation to the anion that it bonds along c, and the tensors are averaged about it. d33f = e33/C33 and e31f = e31 − e33·C13/C33 are a clamped film's, kt² = e33²/(e33² + ε₀·ε33·C33), and the sound speed is the longitudinal one at open circuit. The effective polar frequency is that at which one vibration with all the Born charges' strength would give the ions' part of the permittivity. The shifts are means along axis 3, for a field or a strain along it, and linearity is tested only there. Coordinations are Hoppe's effective ones.", "known_errors": ["Mean errors of r²SCAN+rVV10 against measurements at room temperature, with marks that were set beforehand: undoped wurtzites' stiffness, 5% on 15 values (mark 10%); undoped wurtzites' piezoelectric constants, 17% on 6 values (mark 20%); undoped wurtzites' static permittivity, 8% on 5 values (mark 15%); AlScN's stiffness, 5% on 14 values (mark 10%) and 8% on 6 changes with doping (mark 50%); AlScN's piezoelectric constants e, 10% on 11 values (mark 20%) and 22% on 2 changes with doping (mark 50%); AlScN's piezoelectric constants d, 13% on 7 values (mark 30%); d33 in wurtzite alloys other than AlScN, 57% on 4 values (mark 30%), which misses; their gain in d33, 37% on 6 changes with doping (mark 50%); AlN alloys' coupling, 36% on 7 values (mark 30%) and 65% on 2 changes with doping (mark 50%), which misses; AlN alloys' sound speed, 6% on 5 values (mark 7%) and 20% on 3 changes with doping (mark 50%); AlN alloys' static permittivity, 19% on 8 values (mark 20%); wurtzites' optical permittivity, 12% on 11 values (mark 10%) and 37% on 5 changes with doping (mark 50%), which misses.", "For AlN and its alloys alone, the sizes were off by these amounts: static permittivity −35 to +15% (9 values); constants e −13 to +24% (14 values); constants d −22 to +28% (9 values); coupling −4 to +94% (7 values); stiffness −16 to +14% (19 values); optical permittivity −6 to −3% (3 values).", "Most alloys' measured values are films' or resonators', and laboratories differ by up to about half, so that error may not all be the method's. Strained films, GaN's piezoelectric constants and hosts other than AlN, GaN and ZnO weren't checked against measurements.", "Against denser k-meshes, in three alloys, the semilocal permittivities, stiffnesses and e33 moved by 0.2% at most, and the shears' e by under 2%.", "In 8 polar cells VASP, along our DFT code's patterns of shifts, differed on average by 12.6% in the ions' part of ε33, 1.2% in e33 and 0.3% in C33.", "In 12 nitride alloys, the standard deviation between two or three quasi-random arrangements was 0 to 8% in e33, 1 to 12% in d33f and 0 to 5% in ε33."], "doubts": ["Some of these results are doubtful; see the notes after them."], "phases": {"wurtzite": {"static_permittivity_33": {"r²SCAN+rVV10": 14.67, "r²SCAN": 14.48, "PBEsol": 16.15, "LDA": 16.53, "HSE06": 14.4}, "static_permittivity_11": {"r²SCAN+rVV10": 9.8, "r²SCAN": 9.84, "PBEsol": 10.39, "LDA": 10.24, "HSE06": 9.57}, "optical_permittivity_33": {"r²SCAN+rVV10": 5.44, "r²SCAN": 5.42, "PBEsol": 6.0, "LDA": 5.98, "HSE06": 5.14}, "optical_permittivity_11": {"r²SCAN+rVV10": 5.14, "r²SCAN": 5.11, "PBEsol": 5.6, "LDA": 5.59, "HSE06": 4.87}, "e33_C_per_m2": {"r²SCAN+rVV10": 3.07, "r²SCAN": 2.91, "PBEsol": 3.39, "LDA": 3.72, "HSE06": 3.05}, "e31_C_per_m2": {"r²SCAN+rVV10": -0.8, "r²SCAN": -0.76, "PBEsol": -0.85, "LDA": -0.93, "HSE06": -0.78}, "e15_C_per_m2": {"r²SCAN+rVV10": -0.18, "r²SCAN": -0.18, "PBEsol": -0.18, "LDA": -0.18, "HSE06": -0.17}, "d33_pm_per_V": {"r²SCAN+rVV10": 44.0, "r²SCAN": 38.2, "PBEsol": 71.2, "LDA": 88.7, "HSE06": 43.9}, "d31_pm_per_V": {"r²SCAN+rVV10": -14.9, "r²SCAN": -13.0, "PBEsol": -23.7, "LDA": -29.2, "HSE06": -14.8}, "d15_pm_per_V": {"r²SCAN+rVV10": -1.7, "r²SCAN": -1.6, "PBEsol": -1.7, "LDA": -1.6, "HSE06": -1.6}, "d33f_pm_per_V": {"r²SCAN+rVV10": 18.88, "r²SCAN": 17.36, "PBEsol": 24.57, "LDA": 27.11, "HSE06": 18.87}, "e31f_C_per_m2": {"r²SCAN+rVV10": -3.39, "r²SCAN": -3.08, "PBEsol": -4.18, "LDA": -4.85, "HSE06": -3.36}, "thickness_coupling_kt2_percent": {"r²SCAN+rVV10": 30.9, "r²SCAN": 28.3, "PBEsol": 36.8, "LDA": 40.8, "HSE06": 31.1}, "C33_GPa": {"r²SCAN+rVV10": 163, "r²SCAN": 168, "PBEsol": 138, "LDA": 137, "HSE06": 162}, "C11_GPa": {"r²SCAN+rVV10": 299, "r²SCAN": 297, "PBEsol": 284, "LDA": 299, "HSE06": 301}, "C12_GPa": {"r²SCAN+rVV10": 159, "r²SCAN": 154, "PBEsol": 158, "LDA": 172, "HSE06": 156}, "C13_GPa": {"r²SCAN+rVV10": 137, "r²SCAN": 134, "PBEsol": 135, "LDA": 145, "HSE06": 137}, "C44_GPa": {"r²SCAN+rVV10": 109, "r²SCAN": 107, "PBEsol": 105, "LDA": 113, "HSE06": 110}, "sound_speed_along_c_km_per_s": {"r²SCAN+rVV10": 8.29, "r²SCAN": 8.28, "PBEsol": 7.96, "LDA": 8.09, "HSE06": 8.28}, "gap_eV": {"r²SCAN+rVV10": 3.48, "r²SCAN": 3.57, "PBEsol": 2.89, "LDA": 2.69, "HSE06": 4.39}, "lattice_constants_A": {"r²SCAN+rVV10": [3.315, 4.937], "r²SCAN": [3.315, 4.966], "PBEsol": [3.326, 4.887], "LDA": [3.31, 4.799], "HSE06": [3.315, 4.944]}, "what_explains_them_in_r²SCAN+rVV10": {"c_over_a": 1.489, "mean_u": 0.4042, "least_and_most_buckling_of_a_column_A": [0.31, 0.59], "volume_per_cation_site_A3": 23.49, "density_g_per_cm3": 3.426, "by_element": {"Al": {"coordination": 4.0, "bond_A": 1.908, "bader_charge_e": 2.49, "born_charge_11_33_e": [2.65, 2.81], "shift_against_N_pm_per_MV_per_cm": 0.31, "shift_against_N_pm_per_percent_of_strain": 1.17}, "Sc": {"coordination": 4.0, "bond_A": 2.084, "bader_charge_e": 1.89, "born_charge_11_33_e": [3.04, 3.29], "shift_against_N_pm_per_MV_per_cm": 0.5, "shift_against_N_pm_per_percent_of_strain": 2.46}, "N": {"coordination": 3.8, "bond_A": 1.961, "bader_charge_e": -2.24, "born_charge_11_33_e": [-2.81, -3.01]}}, "largest_shear_stress_that_the_held_shape_leaves_GPa": 0.6, "effective_polar_frequency_11_33_per_cm": [602, 457], "ions'_part_of_the_permittivity_33": {"linear": 9.23, "between fields of ±1 MV/cm": 9.21}, "with_the_ions_clamped": {"e33_C_per_m2": -0.48, "C33_GPa": 339}, "ions'_part_of_e33_C_per_m2": {"linear": 3.55, "between strains of ±0.5%": 3.56}}}}, "changes": {"from": "AlN with Sc on 41.7% of the cation sites, stress-free", "the wurtzite phase's static permittivity along c": {"r²SCAN+rVV10": 0.6, "r²SCAN": 0.62, "PBEsol": 0.73, "LDA": 0.79, "HSE06": 0.58, "methods_agree_on_the_sign": "yes"}, "the wurtzite phase's e33, in C/m²": {"r²SCAN+rVV10": 0.19, "r²SCAN": 0.22, "PBEsol": 0.22, "LDA": 0.2, "HSE06": 0.19, "methods_agree_on_the_sign": "yes"}, "the wurtzite phase's d33 with its plane clamped, in pm/V": {"r²SCAN+rVV10": 1.73, "r²SCAN": 2.08, "PBEsol": 2.19, "LDA": 1.18, "HSE06": 1.9, "methods_agree_on_the_sign": "yes"}, "the wurtzite phase's thickness coupling kt², in %": {"r²SCAN+rVV10": 2.5, "r²SCAN": 3.2, "PBEsol": 2.6, "LDA": 1.2, "HSE06": 2.7, "methods_agree_on_the_sign": "yes"}, "the wurtzite phase's C33, in GPa": {"r²SCAN+rVV10": -5, "r²SCAN": -8, "PBEsol": -4, "LDA": 1, "HSE06": -7, "methods_agree_on_the_sign": "too close to tell"}}, "r²SCAN+rVV10_structure_of_the_wurtzite_phase": {"cell_A": [[9.945, 0.0, 0.0], [0.0, 11.484, 0.0], [0.0, 0.0, 9.874]], "fractional_positions": {"Al": "0.9993 0.9971 0.0003; 0.9997 0.1664 0.2586; 0.1665 0.4207 0.2614; 0.9965 0.0014 0.5067; 0.0043 0.1599 0.7495; 0.0017 0.5069 0.0088; 0.1606 0.7541 0.0092; 0.0006 0.6679 0.2495; 0.1646 0.9291 0.2540; 0.9973 0.6720 0.7558; 0.1519 0.9145 0.7519; 0.3330 0.1599 0.2600; 0.3323 0.9956 0.5116; 0.4975 0.2433 0.5117; 0.3254 0.1559 0.7482; 0.4991 0.7518 0.0000; 0.3299 0.6666 0.2576; 0.3347 0.5020 0.5086; 0.5041 0.7503 0.5065; 0.5078 0.9108 0.7578; 0.6722 0.9922 0.0050; 0.8432 0.4118 0.2529; 0.8369 0.2501 0.5111; 0.8427 0.4275 0.7548; 0.8401 0.7516 0.9966; 0.8345 0.7554 0.5104; 0.6740 0.6754 0.7560; 0.8356 0.9136 0.7582", "Sc": "0.1624 0.2471 0.0096; 0.1688 0.2412 0.4838; 0.1560 0.4114 0.7407; 0.9976 0.5063 0.4902; 0.1615 0.7597 0.4824; 0.3249 0.9911 0.9828; 0.4960 0.2421 0.9892; 0.4908 0.4143 0.2524; 0.5006 0.4163 0.7388; 0.3244 0.5108 0.9932; 0.4873 0.9131 0.2417; 0.3279 0.6810 0.7392; 0.8419 0.2496 0.9853; 0.6720 0.1716 0.2504; 0.6649 0.9907 0.4937; 0.6720 0.1591 0.7390; 0.6735 0.5048 0.9934; 0.6712 0.6692 0.2428; 0.8477 0.9135 0.2426; 0.6721 0.5030 0.4960", "N": "0.0138 0.0121 0.1912; 0.1684 0.2516 0.2316; 0.9810 0.1577 0.4491; 0.1785 0.4230 0.4566; 0.9931 0.9992 0.6988; 0.1657 0.2309 0.6957; 0.0043 0.1500 0.9388; 0.1513 0.4204 0.9519; 0.0037 0.5018 0.2085; 0.1659 0.7565 0.2122; 0.9834 0.6775 0.4379; 0.1642 0.9395 0.4469; 0.9904 0.5154 0.6979; 0.1452 0.7602 0.6912; 0.0039 0.6676 0.9515; 0.1441 0.9061 0.9431; 0.3172 0.0071 0.1934; 0.4859 0.2413 0.2016; 0.3519 0.1520 0.4523; 0.4907 0.4085 0.4736; 0.3308 0.9879 0.7109; 0.4863 0.2362 0.7060; 0.3239 0.1620 0.9370; 0.4979 0.4190 0.9532; 0.3163 0.5085 0.2061; 0.4852 0.7386 0.1904; 0.3469 0.6617 0.4557; 0.4807 0.9066 0.4531; 0.3276 0.5054 0.7032; 0.5157 0.7544 0.6990; 0.3274 0.6899 0.9494; 0.5142 0.9110 0.9537; 0.6685 0.9965 0.2041; 0.8531 0.2553 0.1960; 0.6686 0.1750 0.4731; 0.8362 0.4020 0.4442; 0.6702 0.9825 0.7038; 0.8514 0.2615 0.7075; 0.6713 0.1502 0.9543; 0.8505 0.4277 0.9454; 0.6786 0.4896 0.2135; 0.8498 0.7425 0.1839; 0.6705 0.6841 0.4537; 0.8476 0.9112 0.4528; 0.6814 0.5108 0.7126; 0.8366 0.7533 0.7059; 0.6691 0.6831 0.9518; 0.8365 0.9151 0.9555"}}, "notes_on_the_results": {"doubts": ["The wurtzite phase's softest strain has a modulus of 66 GPa in r²SCAN+rVV10, 71 GPa in r²SCAN, 45 GPa in PBEsol, 40 GPa in LDA and 66 GPa in HSE06, so the constants d that involve it are uncertain."]}, "run_times": ["one phase's search with PET-MAD, and its r²SCAN+rVV10 relaxations in our DFT code, 2 runs (96 atoms): 157 to 223 s each on 8 vCPUs (AMD EPYC).", "r²SCAN+rVV10 relaxations and responses to fields and strains, for 1 phase, in our DFT code (96 atoms): 948 s on 16 vCPUs (Intel Xeon).", "the phases relaxed again in r²SCAN, in our DFT code, with steps from PET-MAD (96 atoms): 52 s on 8 vCPUs (AMD EPYC).", "r²SCAN relaxations and responses to fields and strains, for 1 phase, in our DFT code (96 atoms): 567 s on 16 vCPUs (AMD EPYC).", "the phases relaxed again in PBEsol, in our DFT code, with steps from PET-MAD (96 atoms): 56 s on 8 vCPUs (AMD EPYC).", "PBEsol relaxations and responses to fields and strains, for 1 phase, in our DFT code (96 atoms): 512 s on 16 vCPUs (AMD EPYC).", "the phases relaxed again in LDA, in our DFT code, with steps from PET-MAD (96 atoms): 59 s on 8 vCPUs (AMD EPYC).", "LDA relaxations and responses to fields and strains, for 1 phase, in our DFT code (96 atoms): 374 s on 16 vCPUs (AMD EPYC).", "HSE06 relaxations and responses to fields and strains, for 1 phase, in our DFT code (96 atoms): 130 s on one H200."]}